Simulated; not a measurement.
{"formula": "Y3Ru2Ga9", "space_group": "Immm", "property": "optical response and colour of a metal", "method": {"name": "r²SCAN", "program": "dft", "known_error": "In our tests on 21 metals, its reflectance near 633 nm missed the measured one by 4 percentage points in the median, but by 19 to 28 in copper, TiN and AuAl₂, and in an earlier test by 38 in VN."}, "notes": ["The spectrum is that of independent particles, without local fields or spin–orbit coupling. The free electrons' damping isn't calculated, but taken as 0.1 eV. The transitions between bands are smeared by 0.1 eV, and their lifetimes, which would smooth peaks and dips, are left out.", "A reflectance is a flat surface's at normal incidence, and the colour is that of its mirror reflection in daylight. They and ε are means over polarisations. The film is free-standing and has that mean ε, and the sunlight is AM1.5G. The sphere is far smaller than the wavelength, and a value for a range is a mean over photon energy.", "The lowest plasmon is taken as the first energy at which ε₁ rises through zero with an ε₂ under 2, or under 5 if that zero is sharp. The strongest peak of energy loss can lie far higher. Over 8 eV ε₁ often grazes zero, so the plasmon can be many eV wide, and another zero could have counted. Its energy hasn't been tested against measurement."], "values": {"unscreened_plasma_energy_of_free_electrons_eV": 2.41, "least_unscreened_plasma_energy_over_polarisations_eV": 1.69, "polarisation_of_plasmon_and_onset": "along a", "lowest_plasmon_eV": 14.89, "interband_onset_eV": null, "reflectance_percent": {"450 nm": 52, "550 nm": 55, "633 nm": 55, "650 nm": 54}, "permittivity_at_633_nm": {"ε1": 8.8, "ε2": 26}, "interband_ε2": {"0.5 eV": 58, "0.75 eV": 35, "1 eV": 30, "1.25 eV": 23, "1.5 eV": 26, "2 eV": 26, "3 eV": 18, "5 eV": 12}, "colour_CIELAB": {"L*": 79, "a*": -1, "b*": 2, "C*": 2}, "sunlight_absorbed_by_an_opaque_piece_percent": 45, "daylight_through_a_10_nm_film_percent": 17, "width_of_hyperbolic_range_eV": 0.0, "absorption_of_a_small_sphere_in_water_um2_per_um3": {"400 to 700 nm": 11, "700 to 1350 nm": 3.9}, "mean_interband_ε2_from_800_to_2500_nm": 32}, "structure": {"cell": {"a": 4.202, "b": 9.408, "c": 12.471}, "sites": [["Y", "2a", 0, 0, 0], ["Y", "4i", 0, 0, 0.3005], ["Ru", "4h", 0, 0.1746, 0.5], ["Ga", "2d", 0.5, 0, 0.5], ["Ga", "8l", 0, 0.2831, 0.1316], ["Ga", "8l", 0, 0.3638, 0.347]], "relaxed_in": "r²SCAN", "starting_structure": "a calculated one from the Alexandria database"}, "ground_state": {"method": "r²SCAN", "program": "dft", "energy_above_hull_meV_per_atom": 13, "magnetic_order": "none"}, "notes_on_the_results": {"notes": ["The free electrons' plasma energy is 2.41 eV (3.1 along a, 1.7 along b and 2.3 along c). The plasmon is given for light polarised along a, where the crystal conducts best. That polarisation's ε₁ first rises through zero at 0.39 eV, but with an ε₂ of 74 that is too damped to count as a plasmon. The lowest zero that is sharp, or has little loss, is the plasmon at 14.89 eV.", "Up to 8 eV, the mean ε₂ of the transitions between bands has a local peak of 59 at 0.5 eV. For light polarised along a, the ε₂ of the transitions between bands is already over 1 at 0.3 eV, the lowest energy that is looked at, so no onset is given. A clear window, in which it stays under 1 just above the plasmon, is looked for only where the plasmon lies under 5 eV.", "At 633 nm, depending on the polarisation, it reflects 54% along a, 53% along b and 57% along c, a contrast of 4 points.", "The absorption of a small sphere of it in water has no strong, clear peak between 0.5 and 5 eV, but rises to 45 μm² per μm³ by 5 eV. The sphere's plasmon needs ε₁ near −3.5 and a small ε₂.", "From 2.39 eV to 3.68 eV, ε₁ is negative for one polarisation and positive for another, and that is the widest of several such stretches. But to count as hyperbolic it has to be larger in size than ε₂ in both, and no such range is 0.05 eV wide. Within that stretch it comes nearest at 3.40 eV, where ε is 2.0 + 15i along a, −1.8 + 14i along b and −0.92 + 15i along c."]}, "run_times": {"this_property": ["r²SCAN single point with independent-particle optics (14 atoms, 288 k-points, 144-point k-mesh for the optics, 190 bands, k·p interpolation between the k-points): 2.7 min on 4 vCPUs (AMD EPYC)."]}}